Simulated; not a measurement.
{"formula": "La(CO3)F", "space_group": "P-62m", "property": "surface energy and band edges", "of": {"face": "(2 1 -3 0)", "terminations": ["2 O, with half a plane of C at 0.40 Å, La (out of LaF) at 0.84 Å and O at 1.24 Å beneath it as cut", "2 O, with F (out of LaF) at 0.13 Å, half a plane of C at 0.60 Å, LaF at 0.92 Å and O at 1.14 Å beneath it as cut"]}, "method": {"name": "r²SCAN on a slab", "program": "dft"}, "notes": ["The cut isn't flat, but goes round some atoms.", "The slab's two sides differ, so its energy and stress are their means, and any pair of numbers is in the order of the terminations.", "The slab is bare and stoichiometric. A learned potential (PET-OMat) chose its cut.", "The remaining notes are on the crystal's structure and ground state.", "The gap in r²SCAN is typically 20 to 30% too narrow, by our tests."], "caution": "Some of these results are doubtful; see the notes after them.", "values": {"mean_surface_energy_J_per_m2": null, "ionisation_energy_eV": null, "electron_affinity_eV": null}, "structure": {"cell": {"a": 7.254, "c": 4.922}, "sites": [["La", "3f", 0.3271, 0, 0], ["C", "3g", 0.6015, 0, 0.5], ["O", "3g", 0.4231, 0, 0.5], ["O", "6i", 0.6853, 0, 0.2715], ["F", "1a", 0, 0, 0], ["F", "2c", "1/3", "2/3", 0]], "relaxed_in": "r²SCAN", "starting_structure": "a calculated one from the Materials Project", "slab": {"atoms": 144, "thickness_A": 19.0, "surface_cell": {"a": 4.92, "b": 19.19, "gamma": 90.0}}}, "ground_state": {"method": "r²SCAN", "program": "dft", "energy_above_hull_meV_per_atom": 0, "magnetic_order": "none"}, "notes_on_the_results": {"notes": ["As cut, the slab has an electric field inside, from a polar cut or from charge that passes between its sides, and it wasn't relaxed. Another termination of this face needn't have one. Such a field tilts a slab's levels, and makes its energy depend on its thickness. So its figures are unreliable, and none is given as a value.", "The cut breaks 12.7 La–O (2.69 Å) and 5.3 La–F (2.37 to 2.44 Å) bonds per nm², for the two new faces together."], "on_the_method": {"known_error": "None applies, since it gives no value."}}, "run_times": {"this_property": ["The learned potential PET-OMat, first guess at the structure, which DFT may not use (18 atoms): 11 s on 4 vCPUs (AMD EPYC).", "The learned potential PET-OMat, screening and relaxations of candidate slabs, 4 runs: from 3.3 min (at most 128 atoms, 1 face) to 15 min (at most 128 atoms, 11 faces) on 16 vCPUs (AMD EPYC), summing to 32 min.", "r²SCAN relaxation in a fixed cell, 2 runs (12 k-points, cell with vacuum): 39 s (54 atoms, 7 steps) and 44 s (36 atoms, 8 steps) on 16 vCPUs (AMD EPYC).", "r²SCAN single point, 5 runs: from 15 s (18 atoms, 60 k-points) to 52 s (36 atoms, 15 k-points, cell with vacuum) on 4 vCPUs (AMD EPYC), summing to 2.3 min.", "r²SCAN single point, 7 runs: from 25 s (54 atoms, 15 k-points, cell with vacuum) to 11 min (162 atoms, 6 k-points, cell with vacuum) on 16 vCPUs (AMD EPYC), summing to 31 min.", "r²SCAN single point, 2 runs (162 atoms, 32 k-points, cell with vacuum): 10 to 13 min each on 32 vCPUs (AMD EPYC).", "r²SCAN single point with band energies (54 atoms, 15 k-points, bands at 22 k-points, cell with vacuum): 42 s on 16 vCPUs (AMD EPYC).", "r²SCAN single point with band energies, 2 runs (18 atoms, bands at 1 k-point): 8 s (45 k-points) and 9 s (36 k-points) on 4 vCPUs (AMD EPYC).", "HSE06 single point with band energies (18 atoms, 36 k-points, bands at 2 k-points): 21 s on 16 vCPUs (AMD EPYC).", "HSE06 single point (36 atoms, 6 k-points, cell with vacuum): 4.8 min on 16 vCPUs (AMD EPYC).", "Together these used 32 vCPU-hours.", "These runs were for 4 cuts of its faces together."]}}